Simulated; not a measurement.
{"formula": "Pd4AuSb", "space_group": "C2/m", "property": "Mössbauer parameters", "of": {"nucleus": "121Sb"}, "method": {"name": "r²SCAN", "program": "dft", "known_error": "In our tests its isomer shifts missed 16 measured ones by 0.5 mm/s on average, and its quadrupole couplings missed 83 measured ones of various elements, three of them Sb's, by 10% in the median."}, "notes": ["The parameters are for atoms at rest. Velocities are for the γ ray of 37.13 keV. The coupling is eQVzz, for the ground level's tabulated quadrupole moment Q of −543 mb (Stone, IAEA, INDC(NDS)-0833, 2021).", "The isomer shift is against InSb, from the density at the nucleus by a straight line that is fitted to the measured shifts of 16 sites. In our tests that line put InSb itself at +0.47 mm/s, and not at zero. How well it ranks similar crystals hasn't been tested.", "Spin–orbit coupling is left out, which can move the gradients at and beside Au and Sb. In our tests it moved some heavy elements' by next to nothing, and Bi's in Bi₂Se₃ by over half."], "structure": {"cell": {"a": 4.875, "b": 8.569, "c": 4.842, "beta": 105.47}, "sites": [["Pd", "4g", 0, 0.3353, 0], ["Pd", "4h", 0, 0.1652, 0.5], ["Au", "2a", 0, 0, 0], ["Sb", "2d", 0, 0.5, 0.5]], "relaxed_in": "r²SCAN", "starting_structure": "a calculated one from the Alexandria database"}, "values": {"sites": {"Sb": {"isomer_shift_mm_per_s": 0.85, "quadrupole_coupling_mm_per_s": -4.8, "Vzz_1e21_V_per_m2": 11.0, "asymmetry": 0.22, "Vzz_axis": "towards a neighbouring Au"}}}, "ground_state": {"method": "r²SCAN", "program": "dft", "energy_above_hull_meV_per_atom": 50, "magnetic_order": "none"}, "notes_on_the_results": {"notes": ["By Löwdin's projections, Sb's valence shell holds 1.59 s and 3.23 p electrons, of which the p orbital along the axis of Vzz holds 1.03 electrons, and the two across it 1.10 each on average. These counts move charge from anions to cations, so they compare only between sites with like neighbours, and to about 0.03 electron. In our tests an imbalance of under 0.2 electron followed the gradient poorly. In a few test crystals an s electron was worth about −19 mm/s of shift, and a p electron +1."]}, "run_times": {"this_property": ["r²SCAN single point with electric field gradients, 2 runs (6 atoms): 18 s (13×13×13 k-mesh) and 31 s (4,500 k-points) on 16 vCPUs (AMD EPYC).", "r²SCAN single point (6 atoms, 10×10×10 k-mesh): 48 s on 4 vCPUs (AMD EPYC).", "Together these used 16 vCPU-minutes."]}}